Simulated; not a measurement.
{"formula": "MnPd8Zn2", "space_group": "C2/m", "property": "plasma frequency and Fermi velocity", "method": {"name": "r²SCAN", "program": "The DFT code and BoltzTraP2 26.3.1", "known_error": "In our tests on 28 metals, its plasma frequencies missed the measured ones by 13% in the median and were mostly too high, most of all in the magnets Fe and FeSn, at 1.7 and 2.6 times the measured."}, "notes": ["BoltzTraP2 interpolated the bands from 10868 irreducible k-points. The sums over the Fermi surface are at 300 K, without spin–orbit coupling. The plasma frequency is Drude's, unscreened. All electrons are taken to have one mean free path λ, which isn't calculated. Correlations that make electrons heavier are left out.", "These are the figures of the magnetic order that is given, and can change much with that order.", "The remaining notes are on the crystal's structure and ground state.", "A non-collinear magnetic order, of which none was calculated, may be lower.", "r²SCAN can give a metal moments that are too large, or that the real one lacks, and can choose the wrong order."], "structure": {"cell": {"a": 13.697, "b": 3.988, "c": 6.178, "beta": 107.5}, "sites": [["Mn", "2a", 0, 0, 0], ["Pd", "4i", 0.0993, 0, 0.4619], ["Pd", "4i", 0.1798, 0, 0.9203], ["Pd", "4i", 0.3559, 0, 0.8003], ["Pd", "4i", 0.4561, 0, 0.2702], ["Zn", "4i", 0.2762, 0, 0.3522]], "relaxed_in": "r²SCAN", "starting_structure": "a calculated one from the Alexandria database"}, "values": {"plasma_frequency_eV": 3.37, "rms_fermi_velocity_1e5_m_per_s": 3.69, "resistivity_times_mean_free_path_1e-16_ohm_m2": 19.2, "lowest_plasma_frequency_eV": 2.97, "highest_plasma_frequency_eV": 3.92, "resistivity_times_mean_free_path_along_best_axis_1e-16_ohm_m2": 15.5, "resistivity_times_mean_free_path_along_worst_axis_1e-16_ohm_m2": 25.3}, "ground_state": {"method": "r²SCAN", "program": "dft", "energy_above_hull_meV_per_atom": 22, "magnetic_order": "antiferromagnetic"}, "notes_on_the_results": {"notes": ["The plasma frequency is 3.92 eV at 21° from the normal to the ab plane, 3.14 along b and 2.97 along [10−1], with a root mean square of 3.37. On their own k-mesh, these sums have 0.47 states per eV and atom at the Fermi level.", "The resistivity times λ is 15.5 × 10⁻¹⁶ Ω m² at 19° from the normal to the ab plane, 19.0 along b and 25.3 at 19° from a, with a harmonic mean of 19.2."]}, "run_times": {"this_property": ["r²SCAN single point with band energies, 83 runs (22 atoms, 320 k-points, spin-polarised): from 64 s (bands at 64 k-points) to 5.1 min (bands at 242 k-points) on 16 vCPUs, summing to 3.9 h.", "BoltzTraP2, band interpolation and Boltzmann transport, 4 runs (22 atoms): from 4 s (22 bands, 64 irreducible k-points) to 20 s (24 bands, 1,487 irreducible k-points) on 4 vCPUs (AMD EPYC), summing to 36 s.", "BoltzTraP2, band interpolation and Boltzmann transport, 2 runs (22 atoms, 24 bands): 50 s (4,064 irreducible k-points) and 6.3 min (10,868 irreducible k-points) on 32 vCPUs (AMD EPYC).", "Together these used 66 vCPU-hours."]}}